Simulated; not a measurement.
{"formula": "Rb3Pm2DyO6", "space_group": "C2/m", "property": "effective masses", "method": {"name": "r²SCAN without spin–orbit coupling or phonons, as the bare bands' conductivity masses, averaged over each edge's carriers at 300 K", "program": "Our DFT code and BoltzTraP2 26.3.1", "known_error": "We have no test with 4f electrons in the core, and in our tests against HSE06 with spin–orbit coupling, r²SCAN's mean masses were 8% off for the electrons of 12 semiconductors and 13% off for the holes of nine, which were mostly too light."}, "notes": ["A carrier's mass is the harmonic mean over directions.", "The distance to the next band is the least at one k-point, among the states within 0.1 eV of the edge.", "Real 4f levels, which are left out, can lie within the gap, and then take the place of a band edge.", "Coordinates of k are in the reciprocal axes of the conventional cell.", "The remaining notes are on the crystal's structure and ground state.", "Pm and Dy are calculated as trivalent, with their 4f electrons held in the core, so those moments and levels are left out. Their PAW files are pslibrary's, regenerated with an added f projector that was set by agreement with VASP.", "The gap in r²SCAN is usually too narrow, but the 4f levels that are left out, above all Pr's and Tb's, can really lie inside a wide gap, and make the real one narrower still."], "structure": {"cell": {"a": 6.179, "b": 10.703, "c": 6.853, "beta": 107.49}, "sites": [["Rb", "2a", 0, 0, 0], ["Rb", "4g", 0, 0.3342, 0], ["Pm", "4h", 0, 0.1667, 0.5], ["Dy", "2d", 0, 0.5, 0.5], ["O", "4i", 0.2354, 0, 0.6793], ["O", "8j", 0.2219, 0.3378, 0.6792]], "relaxed_in": "r²SCAN", "starting_structure": "a calculated one from the Alexandria database"}, "values": {"electron_mass_mₑ": 0.61, "electron_masses_by_direction_mₑ": {"at 9° from c": 0.63, "across that direction": 0.6}, "electron_density_of_states_mass_mₑ": 1.3, "effective_density_of_conduction_states_at_300_K_per_cm3": 3.7e+19, "conduction_bottom_at": "zone-boundary point k = (0, 1, 0)", "distance_to_the_next_conduction_band_eV": 0.85, "hole_mass_mₑ": 2.8, "hole_masses_by_direction_mₑ": {"at 8° from a": 2.2, "along b": 2.6, "at 8° from the normal to the ab plane": 4.6}, "hole_density_of_states_mass_mₑ": 8.4, "effective_density_of_valence_states_at_300_K_per_cm3": 6.1e+20, "valence_top_at": "Γ", "distance_to_the_next_valence_band_eV": 0.0}, "ground_state": {"method": "r²SCAN", "program": "our DFT code", "energy_above_hull_meV_per_atom": 3, "magnetic_order_without_4f_moments": "none"}, "notes_on_the_results": {"notes": ["Two bands meet at the valence top, to within 5 meV."]}, "run_times": {"this_property": ["Our DFT code, r²SCAN single point with band energies, 5 runs (12 atoms, 45 k-points): from 14 s (bands at 289 k-points) to 26 s (bands at 320 k-points) on 16 vCPUs (Intel Xeon), summing to 95 s.", "BoltzTraP2, band interpolation and Boltzmann transport (12 atoms, 8 bands, 589 irreducible k-points): 6 s on 4 vCPUs (AMD EPYC).", "Together these used 26 vCPU-minutes."]}}